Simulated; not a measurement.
{"formula": "Zr2PtBe2", "space_group": "P4/mbm", "property": "electric field gradients and quadrupole couplings", "method": {"name": "r²SCAN", "program": "dft", "known_error": "These runs use's own PAW data, which differ from the ground state's."}, "notes": ["The gradients are for atoms at rest. Vzz is the tensor's principal value of largest size. A coupling is the size of eQVzz/h, for the isotope's tabulated quadrupole moment Q (Stone, IAEA, INDC(NDS)-0833, 2021).", "Spin–orbit coupling is left out, which can move the gradients at and beside Pt. In our tests it moved some heavy elements' by next to nothing, and Bi's in Bi₂Se₃ by over half.", "We haven't compared a gradient at Pt with measurement, so the known error doesn't cover it."], "caution": "Some of these results are doubtful; see the notes after them.", "values": {"sites": {"Zr": {"Vzz_1e21_V_per_m2": -8.37, "asymmetry": 0.45, "isotope": "91Zr", "quadrupole_coupling_size_MHz": 35.6, "highest_NQR_line_MHz": 10.3}, "Pt": {"Vzz_1e21_V_per_m2": 43.1, "asymmetry": 0.0, "Vzz_axis": "along c"}, "Be": {"Vzz_1e21_V_per_m2": 0.08, "asymmetry": 0.61, "isotope": "9Be", "quadrupole_coupling_size_MHz": 0.108, "highest_NQR_line_MHz": 0.057}}}, "structure": {"cell": {"a": 6.41, "c": 3.68}, "sites": [["Zr", "4g", 0.1737, 0.6737, 0], ["Pt", "2b", 0, 0, 0.5], ["Be", "4h", 0.3769, 0.8769, 0.5]], "relaxed_in": "r²SCAN", "starting_structure": "a calculated one from the Open Quantum Materials Database"}, "ground_state": {"method": "r²SCAN", "program": "dft", "energy_above_hull_meV_per_atom": 0, "magnetic_order": "none"}, "notes_on_the_results": {"notes": ["By Löwdin's projections in the DFT code, Pt's d orbitals hold 8.77 electrons, and dxy + dx²−y² − (dxz + dyz)/2 − dz² is −0.12, with z along the axis of Vzz. These counts move charge from anions to cations, so they compare only between sites with like neighbours, and to about 0.03 electron. A positive imbalance makes Vzz more positive, but uneven p orbitals, which aren't counted, often outweigh it.", "The gradient at Pt is what is left of large parts that cancel.", "At Zr and Be, a coarser mesh of k-points may change the gradient by up to a quarter, or by 0.04 × 10²¹ V/m² where it is small."]}, "run_times": {"this_property": ["r²SCAN single point with electric field gradients (10 atoms, 2,662 k-points): 46 s on 4 vCPUs (Intel Xeon).", "r²SCAN single point with electric field gradients on a coarser k-mesh as a check (10 atoms, 1,176 k-points): 25 s on 4 vCPUs (Intel Xeon).", "r²SCAN single point (10 atoms, 576 k-points): 20 s on 4 vCPUs (Intel Xeon).", "Together these used 6.1 vCPU-minutes."]}}